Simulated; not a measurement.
{"material": "amorphous SiO₂/largely crystalline HfO₂ with an oxide layer of B, at 10.9×10¹⁴ cations/cm²", "family": "thinner and thicker dipole layers between amorphous silica and largely crystalline hafnia", "design": {"dopant": "B", "codopant": null, "share": 50, "cations": 12}, "added_cations_1e14_per_cm2": {"B": 10.88}, "method": "Learned potentials made this structure. NEP89 quenched the two films, and PET-MAD relaxed them, and then, with every mass set to 25 u, melted the middle of the stack at 5000 K, held it at 3200 K for 4.5 ps, cooled it to 1400 K in 9 ps and then to 100 K, and relaxed it. r²SCAN at 500 eV (PAW, Γ point, dipole correction) then relaxed it for up to 12 steps, towards 0.12 eV/Å. Atoms tagged 0 stayed where the potentials put them, and those tagged 2 moved as one body. The undoped stacks' and crystalline oxides' values were calculated beforehand in the DFT code, with the same PAW files. A threshold shift is the vacuum step of a blank, which is the same stack with a layer of HfO₂, less this stack's. The blank's layer has as many cations as this one. What HSE06 adds to the blank is taken from a blank with eight. No cell was tested for whether bonds still join the silica to the hafnia.", "check_against_measurements": "At this dose the method failed its check. With La, Al and Y, mean shifts from the blank were 0.37 V off, where predicting no shift gives 0.29, though the three came out in the measured order. From the stack with no layer, which wasn't the check's zero, they were 0.20 V off. The measured values were interpolated or scaled from other doses, and the other elements and quantities are unchecked at this one. No measured shift was compared for B.", "limits": "There is no silicon channel, gate metal or fixed charge, and the layer was put at the interface by hand. The potentials have no explicit long-range electrostatics. PET-MAD's energies favour large dipoles more than r²SCAN's do, so it probably exaggerates differences between layers. The slab's free faces can set its gap. The melt's height is fixed by an assumed volume for each oxide, which the added thickness mostly repeats.", "note": "This is one small glass. Its step scatters from glass to glass by 0.6 to 1.2 V, depending on the layer, so only the mean of many is a prediction. A state's shares are as the DFT code divides it among the atoms, and another division would give other shares.", "zero_of_the_shifts": "The blank only adds HfO₂ to HfO₂, which should shift nothing, yet its vacuum step lies 0.41 ± 0.05 V from that of the stack with no layer, for an unknown cause. So the zero of these shifts is unsure by about that much, and those from the blank were mostly more negative than the measured ones. This layer's mean shift is negative from the blank and positive from the stack with no layer, so the calculation doesn't show which way it moves a threshold.", "threshold_shift_of_all_cells_V": {"mean": -0.184, "standard_error": 0.105, "cells": 127, "mean_from_the_stack_with_no_layer": 0.22}, "r2SCAN": {"vacuum_step_hafnia_less_silica_eV": -3.097, "slab_gap_eV": 2.691, "highest_filled_state_shares": {"O": 0.95, "Si": 0.04, "Hf": 0.0, "B": 0.01}, "lowest_empty_state_shares": {"O": 0.4, "Si": 0.0, "Hf": 0.6, "B": 0.0}, "threshold_shift_V": 1.955, "largest_force_left_eV_per_angstrom": 2.444, "dopants": {"B": {"effective_coordination_number": 2.92, "oxygen_bond_angstrom": 1.373, "share_of_its_oxygens_on_Si": 0.26, "share_of_its_oxygens_on_Hf": 0.52}}, "Si_O_Si_bridges": 45, "oxygens_on_one_Si": 7, "O_O_bonds": 0}, "structure_from_the_learned_potentials": {"cell_angstrom": [10.5, 10.5, 30.0], "elements": "O O O O O O Si O Si Si Si O O O O O Si Si Si O O O O O O Si Si Si O O O Si O O O O Si O O O O Si O O O O Si Si O O Si Si O O Si O O O O O Si Si Si Si O O O Si O O O Si O O Hf O O Hf O Hf O O O Hf O Hf O O O O Hf O Hf Hf Hf Hf O O O O O O Hf O O O Hf O Hf O O O O Hf O O Hf Hf O O O Hf O O Hf O Hf O O O Hf Hf O O O Hf Hf O O O O Hf O O B B O B O B O B O O O O O O B O O O O B O O B B B O B O B O", "tags": "101110011011010001010010011000100001011110010000100011110011111001010101211122122221221112212111211211222111121122221212211221122111221221112221111111111111111111111111111111", "positions_angstrom": [[8.11, 2.717, 9.82], [5.072, 6.774, 6.604], [5.864, 5.565, 9.696], [7.725, 4.448, 11.702], [0.594, 8.192, 12.092], [7.881, 7.636, 6.266], [1.552, 8.604, 6.609], [5.44, 7.898, 10.848], [4.268, 5.253, 9.888], [4.148, 9.952, 6.441], [8.146, 0.274, 11.843], [3.8, 6.159, 11.138], [2.979, 3.093, 6.511], [2.643, 1.768, 14.836], [3.766, 5.393, 8.333], [9.77, 1.144, 8.698], [4.413, 2.364, 6.742], [4.466, 7.329, 12.21], [8.202, 1.289, 9.102], [3.798, 3.75, 10.274], [1.189, 4.68, 8.092], [5.832, 3.13, 6.434], [1.849, 10.498, 12.418], [2.469, 7.542, 7.473], [9.342, 5.638, 5.545], [0.707, 6.628, 11.777], [3.206, 9.819, 13.047], [9.357, 4.074, 5.992], [6.7, 7.83, 8.458], [0.802, 9.751, 7.472], [1.067, 6.431, 10.175], [0.252, 5.694, 8.954], [4.373, 0.968, 5.894], [9.897, 6.681, 7.953], [2.63, 5.498, 6.01], [7.908, 6.868, 10.552], [3.447, 0.871, 8.895], [8.077, 1.844, 12.299], [0.703, 9.883, 10.071], [5.935, 2.517, 11.055], [9.76, 5.999, 12.131], [7.42, 2.819, 6.714], [1.883, 1.278, 8.712], [3.981, 2.737, 12.642], [0.444, 3.66, 5.904], [4.423, 2.023, 8.33], [1.805, 4.212, 6.636], [0.62, 0.262, 8.712], [5.716, 7.984, 17.138], [3.784, 10.035, 8.034], [9.432, 7.019, 6.413], [6.34, 7.835, 6.88], [3.178, 8.346, 12.392], [9.579, 4.923, 9.785], [6.448, 7.09, 9.895], [1.633, 5.812, 12.833], [8.34, 2.939, 5.306], [7.462, 1.465, 7.647], [4.107, 6.261, 13.606], [3.766, 1.067, 10.493], [4.354, 2.476, 11.083], [8.708, 5.542, 11.01], [2.684, 5.703, 14.024], [3.541, 6.37, 7.058], [8.438, 3.956, 7.39], [7.808, 0.164, 10.209], [2.795, 9.296, 5.736], [7.458, 2.93, 11.27], [5.598, 9.187, 6.316], [9.67, 10.345, 12.148], [0.24, 7.899, 5.869], [0.597, 9.741, 11.681], [7.758, 3.053, 22.676], [3.641, 8.29, 21.002], [2.327, 6.69, 20.577], [0.698, 5.515, 17.385], [7.757, 10.054, 22.676], [3.919, 1.299, 23.173], [3.069, 4.024, 14.365], [1.254, 6.548, 24.268], [7.802, 1.301, 24.633], [10.286, 6.55, 22.874], [10.285, 3.05, 22.876], [7.586, 3.021, 20.573], [2.549, 4.799, 24.644], [1.254, 3.048, 24.269], [3.833, 0.728, 16.595], [1.94, 6.063, 15.456], [9.176, 1.236, 20.963], [7.801, 4.8, 24.631], [6.508, 3.048, 24.263], [6.23, 8.136, 20.572], [9.171, 4.799, 23.161], [4.619, 1.108, 18.334], [2.667, 4.659, 17.904], [7.159, 9.973, 20.587], [0.108, 1.299, 24.689], [3.089, 6.658, 18.755], [6.523, 1.349, 20.655], [5.362, 1.298, 24.694], [3.213, 4.828, 20.994], [10.103, 6.741, 15.658], [1.254, 10.048, 24.269], [0.107, 4.8, 24.69], [2.508, 6.552, 22.687], [6.071, 2.171, 17.532], [2.497, 2.957, 20.571], [8.972, 4.746, 21.028], [4.857, 8.202, 18.932], [10.284, 10.048, 22.878], [9.916, 8.258, 17.434], [3.635, 1.267, 21.007], [5.032, 10.048, 22.881], [6.508, 6.547, 24.262], [2.549, 1.302, 24.645], [5.361, 8.297, 24.694], [7.205, 6.272, 20.542], [9.172, 1.299, 23.161], [1.064, 1.212, 20.482], [2.506, 3.053, 22.686], [7.759, 6.552, 22.676], [9.866, 4.795, 19.069], [3.529, 2.837, 18.844], [2.549, 8.301, 24.643], [3.921, 8.298, 23.171], [0.454, 6.334, 20.022], [6.55, 3.489, 16.205], [5.361, 4.798, 24.694], [7.8, 8.3, 24.63], [5.39, 3.384, 14.544], [2.511, 10.054, 20.573], [10.003, 8.023, 19.39], [0.107, 8.297, 24.691], [5.032, 3.048, 22.881], [3.413, 9.831, 18.845], [6.508, 10.047, 24.263], [9.172, 8.298, 23.16], [1.136, 8.652, 20.376], [8.599, 6.47, 19.094], [8.792, 8.631, 20.852], [5.033, 6.548, 22.879], [3.919, 4.798, 23.172], [2.506, 10.055, 22.687], [6.354, 4.517, 20.728], [5.708, 5.458, 17.883], [2.532, 3.028, 15.294], [6.88, 5.082, 17.31], [7.62, 0.04, 16.308], [9.811, 1.559, 17.018], [9.38, 0.558, 17.832], [7.937, 7.582, 16.228], [5.805, 9.464, 12.867], [10.014, 0.173, 19.013], [2.113, 3.43, 16.469], [8.694, 3.232, 18.943], [3.077, 9.964, 14.69], [4.74, 10.374, 12.77], [8.556, 3.353, 15.955], [4.304, 3.35, 13.775], [5.891, 10.034, 18.972], [4.588, 4.89, 17.306], [1.22, 3.914, 19.331], [6.792, 9.612, 15.839], [6.801, 8.342, 16.425], [5.703, 6.254, 19.018], [8.244, 10.357, 17.55], [0.717, 6.121, 16.144], [8.836, 2.067, 16.151], [9.285, 7.543, 16.445], [5.58, 8.166, 13.215], [3.188, 0.612, 15.412], [7.087, 9.906, 12.656], [10.253, 0.942, 20.176], [7.912, 1.174, 15.601]]}, "structure_after_r2SCAN": {"cell_angstrom": [10.5, 10.5, 30.0], "elements": "O O O O O O Si O Si Si Si O O O O O Si Si Si O O O O O O Si Si Si O O O Si O O O O Si O O O O Si O O O O Si Si O O Si Si O O Si O O O O O Si Si Si Si O O O Si O O O Si O O Hf O O Hf O Hf O O O Hf O Hf O O O O Hf O Hf Hf Hf Hf O O O O O O Hf O O O Hf O Hf O O O O Hf O O Hf Hf O O O Hf O O Hf O Hf O O O Hf Hf O O O Hf Hf O O O O Hf O O B B O B O B O B O O O O O O B O O O O B O O B B B O B O B O", "tags": "101110011011010001010010011000100001011110010000100011110011111001010101211122122221221112212111211211222111121122221212211221122111221221112221111111111111111111111111111111", "positions_angstrom": [[8.028, 2.694, 9.848], [5.072, 6.774, 6.604], [5.906, 5.522, 9.648], [7.774, 4.41, 11.745], [0.656, 8.195, 12.103], [7.881, 7.636, 6.266], [1.552, 8.604, 6.609], [5.461, 7.835, 10.842], [4.318, 5.203, 9.858], [4.148, 9.952, 6.441], [8.218, 0.224, 11.822], [3.88, 6.058, 11.155], [2.979, 3.093, 6.511], [2.563, 1.694, 14.723], [3.766, 5.393, 8.333], [9.77, 1.144, 8.698], [4.413, 2.364, 6.742], [4.515, 7.245, 12.206], [8.202, 1.289, 9.102], [3.865, 3.695, 10.213], [1.189, 4.68, 8.092], [5.832, 3.13, 6.434], [1.953, 10.452, 12.409], [2.469, 7.542, 7.473], [9.342, 5.638, 5.545], [0.694, 6.646, 11.72], [3.322, 9.768, 13.01], [9.357, 4.074, 5.992], [6.7, 7.83, 8.458], [0.802, 9.751, 7.472], [1.065, 6.477, 10.132], [0.252, 5.694, 8.954], [4.373, 0.968, 5.894], [9.897, 6.681, 7.953], [2.63, 5.498, 6.01], [7.919, 6.828, 10.53], [3.447, 0.871, 8.895], [8.118, 1.783, 12.317], [0.741, 9.884, 10.071], [5.914, 2.504, 11.266], [9.754, 6.04, 12.107], [7.42, 2.819, 6.714], [1.883, 1.278, 8.712], [3.725, 2.608, 12.537], [0.444, 3.66, 5.904], [4.423, 2.023, 8.33], [1.805, 4.212, 6.636], [0.62, 0.262, 8.712], [5.335, 7.873, 16.491], [3.784, 10.035, 8.034], [9.432, 7.019, 6.413], [6.34, 7.835, 6.88], [3.24, 8.275, 12.415], [9.61, 4.89, 9.799], [6.465, 7.049, 9.866], [1.645, 5.744, 12.666], [8.34, 2.939, 5.306], [7.462, 1.465, 7.647], [4.088, 6.189, 13.609], [3.808, 1.005, 10.472], [4.35, 2.423, 11.056], [8.716, 5.51, 11.006], [2.636, 5.641, 13.889], [3.541, 6.37, 7.058], [8.438, 3.956, 7.39], [7.858, 0.136, 10.203], [2.795, 9.296, 5.736], [7.455, 2.894, 11.332], [5.598, 9.187, 6.316], [9.754, 10.351, 12.156], [0.24, 7.899, 5.869], [0.675, 9.74, 11.677], [7.166, 2.966, 21.996], [3.115, 8.248, 20.366], [1.806, 6.647, 19.928], [0.155, 5.553, 16.868], [7.166, 9.967, 21.996], [3.328, 1.213, 22.493], [2.903, 3.953, 14.216], [0.662, 6.462, 23.588], [7.21, 1.215, 23.953], [9.694, 6.464, 22.194], [9.694, 2.963, 22.196], [6.907, 2.894, 19.725], [1.957, 4.712, 23.964], [0.663, 2.962, 23.589], [4.124, 1.001, 16.37], [1.736, 6.01, 15.258], [8.543, 1.002, 20.255], [7.21, 4.714, 23.951], [5.917, 2.961, 23.583], [5.763, 8.078, 19.933], [8.58, 4.713, 22.481], [4.323, 1.201, 18.399], [2.176, 4.679, 17.301], [6.739, 9.862, 19.915], [-0.484, 1.212, 24.009], [2.593, 6.685, 18.128], [5.845, 1.175, 20.141], [4.77, 1.211, 24.014], [2.661, 4.772, 20.364], [9.874, 6.824, 15.027], [0.663, 9.961, 23.589], [-0.484, 4.713, 24.01], [1.916, 6.466, 22.007], [5.878, 2.546, 18.02], [1.894, 2.928, 19.91], [8.314, 4.669, 20.33], [4.4, 8.169, 18.244], [9.692, 9.962, 22.198], [9.48, 8.284, 16.811], [3.148, 1.197, 20.224], [4.441, 9.962, 22.201], [5.917, 6.461, 23.582], [1.957, 1.215, 23.965], [4.77, 8.211, 24.014], [6.682, 6.163, 19.89], [8.58, 1.212, 22.481], [0.499, 1.192, 20.047], [1.915, 2.967, 22.006], [7.167, 6.466, 21.996], [9.339, 4.714, 18.408], [3.014, 2.924, 18.28], [1.958, 8.214, 23.963], [3.329, 8.212, 22.491], [-0.079, 6.212, 19.437], [6.236, 3.231, 16.107], [4.77, 4.712, 24.014], [7.209, 8.214, 23.95], [5.171, 3.144, 14.428], [1.956, 9.955, 19.887], [9.498, 7.898, 18.755], [-0.484, 8.211, 24.011], [4.441, 2.962, 22.201], [2.959, 9.824, 18.234], [5.917, 9.961, 23.583], [8.58, 8.212, 22.48], [0.645, 8.504, 19.743], [8.088, 6.415, 18.432], [8.326, 8.494, 20.254], [4.441, 6.461, 22.199], [3.328, 4.712, 22.492], [1.915, 9.968, 22.007], [5.76, 4.432, 20.033], [5.224, 5.435, 17.262], [2.207, 2.954, 15.024], [6.436, 5.058, 16.751], [7.113, 0.024, 16.115], [9.499, 1.278, 16.468], [9.064, 0.359, 17.369], [7.59, 7.498, 15.55], [5.913, 9.35, 12.808], [9.799, -0.029, 18.478], [1.428, 3.392, 15.99], [8.402, 3.002, 18.385], [3.282, 9.978, 14.659], [4.863, 10.266, 12.67], [8.308, 3.327, 15.723], [4.082, 3.19, 13.67], [5.46, 9.941, 18.342], [4.099, 4.869, 16.726], [0.661, 3.865, 18.711], [6.496, 9.586, 15.428], [6.444, 8.231, 15.806], [5.193, 6.233, 18.391], [7.789, 10.311, 17.329], [0.368, 6.159, 15.66], [8.486, 2.029, 15.888], [8.94, 7.556, 15.779], [5.659, 8.059, 13.206], [3.342, 0.679, 15.298], [7.206, 9.77, 12.607], [9.755, 0.814, 19.632], [7.256, 1.306, 15.609]]}, "run_times": ["melt and quench of 2 cells with the learned potential PET-MAD, 64 runs (174 atoms): 2,327 to 4,877 s each on 4 vCPUs (AMD EPYC, Intel Xeon).", "r²SCAN relaxation, 128 runs (174 atoms): 106 to 581 s each on 16 vCPUs (AMD EPYC, Intel Xeon).", "HSE06 single point, 4 runs (174 atoms): 406 to 969 s each on 16 vCPUs (AMD EPYC, Intel Xeon)."]}